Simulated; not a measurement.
{"material": "amorphous La₇₅Mg₂₅ oxynitride with 13% N", "nominal_atomic_percent": {"La": 32.74, "Mg": 10.91, "N": 7.33, "O": 49.03}, "how_its_cells_were_made": "The learned potential PET-MAD-S 1.6 cooled 6 melts of about 101 atoms (starting temperature 3400 to 3900 K) at 76 to 87 K/ps, with its pressure corrected to DFT's, to 45% of their starting temperature, and then to 300 K in a few ps. VASP, in r²SCAN+rVV10 without spin, then relaxed each glass's atoms and volume at 0 K. Springs kept the hot anions from pairing. So fast a quench leaves more disorder than a real glass has, and the composition may really crystallise or unmix.", "cell": "Number 6 of 6. One cell's values scatter about the glass's.", "atoms_in_the_cell": {"La": 33, "Mg": 11, "N": 7, "O": 50}, "structure": {"method": "A learned potential's quench, last relaxed in r²SCAN+rVV10 by our DFT code.", "cubic_cell_side_angstrom": 11.909, "positions_angstrom": {"La": [[11.73, 8.38, 4.19], [3.83, 9.16, 0.11], [9.68, 1.9, 6.64], [10.16, 11.56, 2.93], [6.41, 3.95, 3.48], [6.37, 0.93, 5.41], [10.99, 3.28, 3.32], [3.84, 2.56, 11.4], [3.13, 2.57, 4.15], [6.76, 1.4, 1.28], [5.24, 8.31, 8.87], [2.32, 6.05, 9.99], [6.81, 9.88, 2.1], [3.93, 3.27, 7.68], [0.69, 4.53, 6.35], [3.94, 10.0, 4.37], [8.25, 7.88, 11.52], [1.0, 11.88, 5.7], [2.04, 8.55, 7.14], [9.97, 0.74, 11.22], [4.87, 6.25, 5.85], [5.47, 5.66, 0.08], [3.94, 11.57, 8.25], [8.76, 6.68, 2.93], [0.17, 8.68, 0.6], [6.98, 2.15, 9.46], [0.83, 1.83, 8.82], [8.44, 5.1, 6.12], [8.27, 9.34, 5.52], [2.18, 5.55, 1.99], [10.54, 10.19, 8.45], [10.05, 4.42, 9.63], [1.92, 11.73, 1.89]], "Mg": [[7.57, 11.01, 8.17], [1.59, 10.16, 9.8], [8.23, 7.34, 8.4], [11.06, 5.72, 0.66], [6.7, 5.18, 8.89], [8.44, 4.08, 0.67], [10.75, 7.39, 6.76], [0.52, 2.56, 0.6], [11.12, 7.46, 9.8], [6.52, 11.16, 10.66], [5.51, 6.91, 3.04]], "N": [[9.21, 5.76, 11.8], [10.05, 6.5, 8.38], [2.57, 0.26, 4.11], [4.59, 3.89, 5.5], [6.87, 6.03, 4.4], [6.86, 7.53, 1.66], [8.17, 3.8, 8.34]], "O": [[4.54, 5.35, 2.3], [2.34, 1.99, 1.15], [1.32, 4.1, 4.04], [8.24, 11.74, 6.5], [11.22, 3.25, 7.83], [8.3, 9.22, 7.97], [11.26, 7.05, 2.21], [3.55, 6.86, 7.88], [0.61, 6.93, 6.04], [5.63, 0.91, 11.3], [9.56, 7.17, 5.21], [6.3, 9.6, 11.69], [10.76, 9.44, 6.26], [4.27, 7.19, 10.75], [5.53, 1.39, 7.58], [1.93, 4.28, 8.55], [10.49, 4.09, 5.38], [0.56, 8.66, 9.03], [7.0, 6.85, 9.94], [6.44, 10.51, 4.41], [1.59, 10.41, 11.74], [0.16, 4.26, 1.42], [5.34, 4.02, 9.75], [6.46, 3.65, 0.92], [0.26, 6.5, 11.12], [5.56, 1.7, 3.27], [10.71, 0.51, 8.62], [4.12, 9.72, 6.76], [4.18, 7.71, 4.19], [6.74, 6.49, 7.37], [5.88, 10.6, 8.93], [8.86, 4.2, 2.6], [7.84, 2.66, 5.21], [3.42, 9.65, 9.65], [10.93, 1.06, 4.73], [9.07, 9.39, 3.31], [2.23, 7.72, 1.16], [3.12, 4.77, 11.79], [4.3, 10.43, 2.0], [1.45, 11.21, 8.1], [3.13, 1.62, 9.5], [11.33, 1.17, 1.56], [8.46, 11.72, 1.29], [2.06, 2.14, 6.46], [1.61, 9.59, 5.11], [11.62, 2.4, 10.77], [0.06, 10.2, 2.54], [8.15, 11.91, 9.82], [8.56, 2.46, 11.42], [10.29, 9.04, 10.79]]}}, "density": {"method": "The volume that VASP's r²SCAN+rVV10 gave after the learned potential's quench.", "known_error": "It was 4% from the measured density (root mean square) in 45 oxide glasses and dense films.", "g_per_cm3": 5.65}, "thermal_conductivity": {"method": "Calculated by the harmonic theory of Allen and Feldman, in r²SCAN+rVV10 without spin, by our plane-wave PAW DFT code. That relaxed the cell's atoms again at its volume, to 0.003 eV/Å, and found its force constants by perturbation theory, at 500 eV and Γ. They were interpolated to 4×4×4 wavevectors, with the long-ranged forces of the Born charges. A mode's diffusivity sums its couplings to the others by the heat flux, and we gave that sum's delta function a Gaussian's standard deviation of 0.85 meV, which is four spacings of the lower half of the modes. The modes have Bose–Einstein statistics, and the structure is frozen at every temperature. Anharmonicity, the long free paths of sound waves, any electrons' heat and a film's interfaces are left out.", "known_error": "It usually reads low, and it failed its check on films. For about 55 bulk oxide glasses at room temperature, it gave a median 0.8 of the measured value, and 0.65 to 1.1 for eight in ten. About a quarter of those were measured as diffusivities, which we multiplied by our own heat capacities. For 19 oxide and nitride films the median was 0.8 too, but that range was 0.5 to 1.6, and it predicted the changes between one laboratory's films no better than assuming none. In–Zn and In–Ga–Zn oxides read 0.45 to 0.75, and no oxide of Hf or Zr could be checked. Other temperatures are nearly unchecked, and the cold values can be much lower still, as Si₃N₄'s was at 100 K.", "at_300_k_w_per_m_k": 0.724, "along_x_y_and_z_at_300_k_w_per_m_k": [0.714, 0.701, 0.758], "by_temperature_w_per_m_k": {"100 K": 0.411, "150 K": 0.543, "200 K": 0.63, "250 K": 0.687, "300 K": 0.724, "400 K": 0.768, "500 K": 0.791, "600 K": 0.804}}, "dielectric_response": {"method": "Perturbation theory in r²SCAN+rVV10 by our DFT code, on a shifted 2×2×2 mesh, with the ions' part from the harmonic modes at Γ. One soft mode can dominate that part in a cell.", "known_error": "These weren't themselves checked against measurements. In 356 oxide cells both constants were a median 2% above those of a method in VASP, whose static constant erred by about 25% against measured oxides. That one was 1.6 to 1.8 times too high for five of nine films with much La or Zr, and only 0.4 to 0.6 of the four highest measured constants, those of Nb₂O₅, SrTa₂O₆, LaLuO₃ and a bismuth borate.", "electronic_dielectric_constant": 4.44, "static_dielectric_constant": 24.4, "mean_born_charges_e": {"La": 3.95, "Mg": 1.84, "N": -3.1, "O": -2.58}}, "run_times": ["r²SCAN+rVV10 relaxation, perturbation theory with a field and Allen–Feldman sums in our DFT code (101 atoms): 918 s on 16 vCPUs (AMD EPYC)."]}